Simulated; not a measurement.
{"formula": "BiScTeO6", "space_group": "P-31c", "property": "quasiparticle band gap", "method": {"name": "G₀W₀ from r²SCAN, without phonons or spin–orbit coupling, but for the values that name the coupling", "program": "dft", "known_error": "In our tests on nine simple compounds of Tl, Pb or Bi, G₀W₀ from r²SCAN was 0.3 eV too wide on average with spin–orbit coupling."}, "notes": ["For the gap with spin–orbit coupling, each band edge is moved as the coupling moves it in r²SCAN.", "Excitons absorb light below this gap: by some tens of meV in a covalent semiconductor, by up to several tenths of an eV in an oxide, and by 1 to 4 eV where molecular ions or separate groups, such as NO₂⁻ or VO₄³⁻, hold them.", "The DFT code gives the quasiparticle levels, and our own scripts extrapolate them in plane waves and k-points and interpolate them onto a denser mesh of k-points."], "values": {"band_gap_eV": 4.05, "gap_type": "direct", "valence_top_at": "Γ", "conduction_bottom_at": "Γ", "least_direct_gap_eV": 4.05, "numerical_error_eV": 0.08, "quasiparticle_weight_at_valence_top": 0.78, "quasiparticle_weight_at_conduction_bottom": 0.81, "gap_between_the_same_states_in_r²SCAN_eV": 2.63, "gap_between_the_same_states_with_bare_exchange_eV": 10.7, "band_gap_with_spin_orbit_eV": 3.75, "least_direct_gap_with_spin_orbit_eV": 3.75}, "structure": {"cell": {"a": 5.357, "c": 9.79}, "sites": [["Bi", "2b", 0, 0, 0], ["Sc", "2c", "1/3", "2/3", 0.25], ["Te", "2d", "2/3", "1/3", 0.25], ["O", "12i", 0.0244, 0.3778, 0.6401]], "relaxed_in": "r²SCAN", "starting_structure": "a calculated one from the Alexandria database"}, "ground_state": {"method": "r²SCAN", "program": "dft", "energy_above_hull_meV_per_atom": 24, "band_gap_eV": 2.63, "band_gap_with_spin_orbit_eV": 2.34, "magnetic_order": "none"}, "notes_on_the_results": {"notes": ["On 32 k-points, with the screening and the empty bands cut off at 100 eV, G₀W₀'s gap is an unconverged 3.70 eV. Extrapolating the mesh, from 12 and 32 points, changes that by −0.01 eV. Extrapolating the basis, by runs with harder PAW files and cutoffs of up to 260 eV on a coarser mesh, and by a remainder that is fitted to higher cutoffs in small cells, changes it by +0.35 eV. The numerical error is about ±0.08 eV, mostly from the basis."]}, "run_times": {"this_property": ["G₀W₀@r²SCAN quasiparticle energies with their ground state, 4 runs (18 atoms): from 8 s (4 k-points, 630 bands, 100 eV screening cutoff) to 27 s (4 k-points, 1,257 bands, 165 eV screening cutoff) on 4 vCPUs (AMD EPYC), summing to 73 s.", "G₀W₀@r²SCAN quasiparticle energies with their ground state, 2 runs (18 atoms): 18 s (32 k-points, 630 bands, 100 eV screening cutoff) and 30 s (4 k-points, 2,402 bands, 260 eV screening cutoff) on 16 vCPUs (AMD EPYC).", "r²SCAN single point with band energies (18 atoms, 48 k-points, bands at 4 k-points): 9 s on 4 vCPUs (Intel Xeon 6975P-C).", "r²SCAN+SOC single point with band energies (18 atoms, 48 k-points, with a search for the band edges over many further k-points): 5 s on one H100 GPU.", "Together these used 18 vCPU-minutes and 5 s of an H100."]}}